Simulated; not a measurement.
{"formula": "AlAs", "space_group": "P6_3mc", "property": "point defect", "of": {"defect": "C on As's site"}, "method": {"name": "r²SCAN supercell at one k-point, searched from several starting structures in PBEsol, corrected for its size, and set against HSE06's band edges", "program": "VASP 6.6.1, with our DFT code for the band edges and the permittivity, and pydefect 0.10.1 for the correction", "known_error": "Twenty-four acceptors' levels were 0.26 eV from measured ones on average, and mostly too deep; formation energies were 0.5 eV off for Schottky and Frenkel pairs, nearly all in halides, and a like calculation of neutral oxygen vacancies was 0.8 eV off."}, "notes": ["Charges from +1 to −1 were calculated, in a supercell of 48 atoms whose images lie 10.4 Å apart. There, at one mean-value k-point, away from Γ, VASP relaxed ten defect structures with PBEsol, and then, with r²SCAN, the best at each charge that the defect held. A relaxation stops, often at its first step in the second functional, once it is predicted to gain under 4 meV more in the first or 8 meV in the second, and that gain is counted. One that runs out of steps may have up to 50 meV left. The size correction (after Kumagai and Oba) uses a static permittivity of 10.0 to 10.7 by axis.", "Only the nearest neighbours are listed, so longer bonds may be left out.", "The remaining notes are on the crystal's structure and ground state.", "The gap in r²SCAN is typically 20 to 30% too narrow, by our tests."], "caution": "Some of these results are doubtful; see the notes after them.", "values": {"host_band_gap_eV": 2.39, "stable_charges": [0, -1], "transition_levels": [{"charges": "0/-1", "above_valence_band_eV": 0.09, "below_conduction_band_eV": 2.3, "kind": "shallow acceptor"}], "formation_energy_with_fermi_level_at_valence_band_top_eV": {"0": 2.0, "-1": 2.1}, "formation_energy_with_fermi_level_in_mid_gap_eV": 0.9, "growth_for_these_energies": {"favours_the_defect": "most", "chemical_potentials_from_elements_at_0_K_eV": {"C": 0.0, "As": -0.85}, "in_equilibrium_with": ["elemental C", "solid Al₄C₃ from the Materials Project"]}}, "structure": {"cell": {"a": 4.007, "c": 6.586}, "sites": [["Al", "2b", "1/3", "2/3", 0], ["As", "2b", "1/3", "2/3", 0.3744]], "relaxed_in": "r²SCAN", "starting_structure": "a calculated one from the Alexandria database"}, "ground_state": {"method": "r²SCAN", "program": "our DFT code", "energy_above_hull_meV_per_atom": 6, "magnetic_order": "none"}, "notes_on_the_results": {"notes": ["Aligned by the mean electrostatic potential, HSE06's valence-band top lies 0.22 eV below r²SCAN's, and its conduction-band bottom 0.05 eV above r²SCAN's, whose gap is 2.12 eV with the supercell's settings. Unless it is said below, a deep level stays put while those edges move, so its depth changes by that edge's shift.", "The level (0/−1) is shallow: no deeper state of its hole was found by a search that began in PBEsol, and a hydrogen-like model with a calculated band mass of 0.72 free-electron masses binds it by roughly 0.094 eV.", "At a charge of −1, it has 4 Al at 2.02 Å, where As had 4 Al at 2.46 Å.", "With the Fermi level at the valence-band top, the formation energy is 3.72 eV at a charge of +1. By these runs that charge is never stable, and in a larger cell the defect may not keep it.", "With the Fermi level less than 0.29 eV below the conduction-band bottom its energy is below zero, so it would form until it had pushed the Fermi level back.", "The remaining notes are on the crystal's structure and ground state.", "The crystal lies 6 meV per atom above another structure of this formula, a measured one (COD 1540257) in space group F-43m."]}, "run_times": {"this_property": ["Our DFT code, r²SCAN single point (4 atoms, 144 k-points): 5 s on 4 vCPUs (Intel Xeon).", "Our DFT code, HSE06 single point with band energies (4 atoms, 144 k-points, bands at 1 k-point): 11 s on 16 vCPUs (Intel Xeon).", "Our DFT code, r²SCAN single point with band energies (4 atoms, 245 k-points, bands at 4 k-points): 6 s on 4 vCPUs (Intel Xeon).", "Our DFT code, r²SCAN DFPT Γ-point phonons, permittivity and Born charges with their ground state (4 atoms, 196 k-points, 600-point k-mesh for the density and further k-points of its own for the field's response): 38 s on 4 vCPUs (AMD EPYC).", "pydefect, finite-size charge corrections, 9 runs: 2 to 4 s each on 4 vCPUs (Intel Xeon), summing to 29 s.", "Its runs, timed or not, include those on the perfect crystal, and any on an element, but not those behind its hull of competing phases."]}}